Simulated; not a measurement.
{"material": "amorphous Zn₇₅Al₁₁Hf₉In₅ oxide", "family": "amorphous oxide semiconductors", "design": {"base": "Zn", "second": "In", "second_percent": 5, "third": "Al", "third_percent": 11, "fourth": "Hf", "fourth_percent": 9}, "nominal_atomic_percent": {"Al": 5.07, "Hf": 4.15, "In": 2.3, "O": 53.92, "Zn": 34.56}, "method": "One cell of this glass, which learned potentials quenched from the melt and DFT then relaxed. One cell's values scatter about the glass's. Springs kept the hot anions from pairing. So fast a quench leaves more disorder than a real glass has, and the composition may really crystallise or unmix. VASP then calculated the cells in r²SCAN+rVV10 at one k-point, without spin. A cell counts as relaxed if no force is over 0.15 eV/Å. A learned potential proposes how the ions follow a strain or a field, and directions in which it slides are pinned. That can leave one cell's modulus a fifth too high. The moduli are Voigt's averages, an upper bound. Neighbours are counted within 1.32 times the cation's usual distance to its three nearest anions, and their means are over the cations. The mean bond length averages each kind of bond's median. The formation energy is from the elements' crystals and molecules, whose runs had their own cutoff and k-meshes, with no correction. The electrons' responses are plain r²SCAN's. ε∞ is from our DFT code, by perturbation theory on a 3×3×3 mesh, with the cells as VASP had relaxed them. The ions' part of κ is VASP's, with Born charges from a finite field at one k-point. The spectrum is VASP's, of independent electrons on a 3×3×3 mesh, with the empty bands raised by HSE06's shift. Tauc's line is fitted where α is 30,000 to 200,000 per cm, and no gap is given where it ends well below the cells' lowest transitions. The index is at 633 nm, from our DFT code's ε∞, with that spectrum's dispersion.", "check_against_measurements": {"summary": "Against measurements on dense films and bulk glasses of oxides and oxynitrides, this method's mean error, and its root-mean-square error in a change, were: density 1% low and 5% (45 cases); Young's modulus 18% low and 21% (29 cases); index 1% high and 3% (34 cases); dielectric constant κ 3% low and 37% (76 cases); Tauc gap 13% low and 23% (31 cases, and 1 with no value). Over amorphous materials of all sorts, they were 1% high and 2% for 50 bond lengths, and 1% high and 13% for 53 coordination numbers. No formation energy or thermal conductivity was compared. Those cases had ε∞ from VASP's finite field at one k-point, so the index and κ with our DFT code's ε∞ haven't been compared with measurements.", "properties": {"density": {"bar": "met", "least_change_taken_as_resolved": "12%"}, "Young's modulus": {"bar": "missed, with an error in a change of 21% (23% among films), against a bar of 11% and 64% for predicting no change", "least_change_taken_as_resolved": "26%"}, "refractive index": {"bar": "missed, with an error in a change of 4.1% among films, against a bar of 3.5% and 19% for predicting no change", "least_change_taken_as_resolved": "7%"}, "dielectric constant κ": {"bar": "missed, with an error in a change of 37% (45% among films), against a bar of 15% and 90% for predicting no change", "least_change_taken_as_resolved": "57%"}, "mean bond length": {"bar": "missed, with an error in a change of 2.7% among films, against a bar of 2% and 22% for predicting no change", "least_change_taken_as_resolved": "4%"}, "mean coordination number": {"bar": "missed, with an error in a change of 13% (15% among films), against a bar of 10% and 69% for predicting no change", "least_change_taken_as_resolved": "17%"}}}, "atoms_in_the_cell": {"Al": 4, "Hf": 5, "In": 2, "O": 54, "Zn": 35}, "density_g_per_cm3": 6.057, "youngs_modulus_gpa": 102.624, "mean_coordination": 4.435, "mean_bond_length_angstrom": 2.002, "formation_energy_ev_per_atom": -2.047, "static_dielectric_constant": 13.927, "refractive_index": 2.042, "bulk_modulus_gpa": 107.154, "shear_modulus_gpa": 38.282, "electronic_dielectric_constant": 4.011, "hse06_gap_between_levels_at_gamma_ev": 3.055, "failures": [], "structure_from_the_learned_potential": {"cubic_cell_side_angstrom": 10.649, "positions_angstrom": {"Al": [[3.837, 4.057, 1.237], [7.452, 7.962, 2.566], [1.379, 9.379, 1.834], [2.631, 7.378, 6.835]], "Hf": [[4.36, 6.194, 8.984], [3.604, 0.58, 1.697], [6.484, 3.295, 9.378], [8.094, 2.529, 4.856], [9.439, 9.123, 10.398]], "In": [[6.643, 10.504, 0.635], [1.37, 4.591, 8.589]], "O": [[1.265, 8.056, 7.773], [8.215, 4.33, 9.251], [6.598, 1.326, 5.146], [10.614, 2.497, 10.556], [9.175, 10.108, 6.676], [0.673, 8.452, 0.474], [7.075, 6.235, 2.822], [1.722, 0.239, 0.981], [5.962, 6.932, 9.96], [4.601, 10.215, 0.094], [4.902, 5.69, 5.357], [4.296, 6.426, 2.134], [3.901, 2.414, 6.208], [7.024, 7.567, 6.827], [9.808, 2.459, 6.236], [5.667, 0.773, 2.337], [9.156, 7.419, 9.152], [4.55, 3.654, 2.906], [4.147, 7.782, 7.638], [0.665, 5.651, 10.155], [2.134, 4.502, 1.73], [5.556, 4.776, 8.14], [10.468, 10.36, 9.251], [7.429, 2.128, 7.878], [2.764, 5.67, 7.428], [3.075, 0.91, 3.604], [2.166, 4.029, 4.894], [10.454, 5.015, 7.214], [7.598, 9.65, 9.516], [7.767, 9.116, 3.891], [3.56, 2.339, 0.775], [4.721, 9.217, 4.704], [4.993, 1.983, 8.842], [0.356, 9.467, 3.258], [3.361, 4.708, 10.038], [9.551, 5.14, 1.276], [3.186, 7.466, 10.274], [8.838, 10.62, 1.092], [9.296, 1.218, 3.951], [7.5, 3.344, 3.172], [10.13, 4.592, 4.073], [3.086, 9.105, 2.281], [5.781, 10.356, 7.441], [7.134, 1.966, 0.234], [6.166, 8.679, 1.67], [5.636, 4.201, 0.559], [1.815, 2.59, 8.456], [2.537, 10.606, 8.714], [7.832, 4.41, 5.944], [9.875, 7.388, 5.633], [1.24, 6.848, 2.756], [1.438, 0.106, 6.03], [2.429, 7.883, 5.162], [8.809, 7.983, 1.448]], "Zn": [[0.623, 7.896, 4.366], [8.331, 8.63, 5.728], [5.404, 8.718, 6.454], [6.158, 2.679, 1.991], [2.506, 1.333, 7.121], [10.338, 6.888, 1.664], [0.492, 3.625, 5.628], [2.032, 8.859, 9.522], [3.716, 4.411, 6.18], [9.248, 10.239, 2.972], [7.199, 7.824, 8.77], [4.426, 8.318, 0.893], [9.009, 1.823, 0.404], [0.399, 9.847, 7.48], [4.497, 10.613, 8.862], [3.42, 2.723, 9.528], [8.557, 4.86, 2.832], [5.599, 1.624, 6.824], [10.317, 0.666, 5.461], [6.061, 6.069, 1.056], [3.5, 2.64, 4.234], [10.275, 6.995, 7.601], [9.27, 5.595, 5.485], [7.743, 0.174, 7.854], [0.489, 4.011, 0.849], [2.856, 10.051, 4.799], [2.188, 6.328, 0.846], [1.131, 1.064, 9.912], [1.384, 5.044, 3.46], [6.431, 5.651, 6.535], [3.781, 7.718, 3.616], [6.077, 10.45, 4.003], [8.886, 3.567, 7.604], [5.334, 5.328, 3.567], [9.292, 5.641, 10.041]]}}, "structure_relaxed_by_dft": {"cubic_cell_side_angstrom": 10.631, "positions_angstrom": {"Al": [[3.824, 4.047, 1.229], [7.438, 7.95, 2.572], [1.366, 9.362, 1.843], [2.623, 7.366, 6.825]], "Hf": [[4.339, 6.193, 8.97], [3.59, 0.574, 1.696], [6.463, 3.295, 9.36], [8.07, 2.521, 4.888], [9.418, 9.1, 10.386]], "In": [[6.624, 10.49, 0.624], [1.372, 4.583, 8.596]], "O": [[1.266, 8.043, 7.765], [8.194, 4.323, 9.23], [6.594, 1.288, 5.149], [10.596, 2.505, 10.514], [9.177, 10.111, 6.64], [0.666, 8.438, 0.481], [7.066, 6.226, 2.826], [1.704, 0.238, 0.98], [5.957, 6.914, 9.93], [4.578, 10.187, 0.095], [4.893, 5.696, 5.333], [4.293, 6.415, 2.125], [3.905, 2.414, 6.194], [7.027, 7.543, 6.801], [9.811, 2.451, 6.232], [5.645, 0.764, 2.331], [9.125, 7.416, 9.141], [4.536, 3.645, 2.892], [4.142, 7.768, 7.624], [0.655, 5.659, 10.146], [2.129, 4.498, 1.73], [5.529, 4.761, 8.114], [10.444, 10.341, 9.235], [7.421, 2.125, 7.854], [2.756, 5.665, 7.424], [3.061, 0.904, 3.601], [2.177, 4.031, 4.899], [10.436, 5.007, 7.221], [7.581, 9.646, 9.495], [7.753, 9.109, 3.884], [3.548, 2.331, 0.767], [4.716, 9.178, 4.682], [4.994, 1.965, 8.827], [0.346, 9.467, 3.271], [3.339, 4.693, 10.013], [9.515, 5.101, 1.273], [3.178, 7.448, 10.252], [8.816, 10.602, 1.084], [9.292, 1.268, 3.913], [7.43, 3.363, 3.229], [10.137, 4.62, 4.068], [3.073, 9.093, 2.287], [5.775, 10.321, 7.418], [7.112, 1.966, 0.24], [6.166, 8.661, 1.656], [5.619, 4.199, 0.545], [1.805, 2.586, 8.429], [2.532, 10.582, 8.682], [7.827, 4.395, 5.943], [9.86, 7.383, 5.636], [1.238, 6.854, 2.741], [1.446, 0.105, 6.006], [2.428, 7.863, 5.152], [8.794, 7.962, 1.451]], "Zn": [[0.618, 7.886, 4.369], [8.323, 8.632, 5.716], [5.405, 8.684, 6.426], [6.146, 2.669, 1.993], [2.506, 1.337, 7.095], [10.302, 6.845, 1.676], [0.494, 3.641, 5.62], [2.01, 8.848, 9.518], [3.727, 4.407, 6.185], [9.223, 10.25, 2.965], [7.171, 7.836, 8.738], [4.418, 8.29, 0.904], [8.992, 1.825, 0.39], [0.401, 9.838, 7.459], [4.492, 10.566, 8.84], [3.414, 2.706, 9.5], [8.547, 4.83, 2.848], [5.588, 1.615, 6.82], [10.333, 0.675, 5.397], [6.069, 6.062, 1.046], [3.5, 2.634, 4.222], [10.259, 6.985, 7.608], [9.25, 5.594, 5.491], [7.745, 0.176, 7.831], [0.493, 3.999, 0.852], [2.852, 10.013, 4.78], [2.172, 6.333, 0.854], [1.13, 1.06, 9.885], [1.418, 5.059, 3.469], [6.423, 5.632, 6.519], [3.789, 7.682, 3.615], [6.058, 10.427, 3.995], [8.909, 3.534, 7.619], [5.368, 5.289, 3.556], [9.266, 5.635, 10.03]]}}, "run_times": ["r²SCAN response to a field in our DFT code, 4 runs (100 to 102 atoms): 30 to 34 s each on one H100."]}